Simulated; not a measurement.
{"formula": "SnSe", "space_group": "Pnma", "property": "point defect", "of": {"defect": "F on Se's site"}, "method": {"name": "HSE06 supercell at one k-point, with the atoms relaxed from where r²SCAN+rVV10 left them after a search in PBEsol, and corrected for its size, with r²SCAN+rVV10's changes of energy in a larger supercell of 96 atoms", "program": "VASP 6.6.1, with our DFT code for the band gap and the permittivities, and pydefect 0.10.1 for the correction", "known_error": "Twenty donors' levels were 0.13 eV from measured ones on average, but the eight deeper than 0.1 eV were 0.3 off and the worst 1.2; those tests had no larger supercell and no relaxation in the hybrid."}, "notes": ["Charges from +1 to −1 were calculated, in a supercell of 48 atoms whose images lie 10.0 Å apart. There, at one mean-value k-point, away from Γ, VASP relaxed twelve defect structures with PBEsol, and then, with r²SCAN+rVV10, the best at each charge that the defect held. A relaxation stops, often at its first step in the second functional, once it is predicted to gain under 4 meV more in the first or 8 meV in the second, and that gain is counted. One that runs out of steps may have up to 50 meV left. The size correction (after Kumagai and Oba) uses a static permittivity of 26 to 37 by axis.", "A DX centre isn't ruled out, since the search has missed that deep state of charge −1 in other such donors. Only the nearest neighbours are listed, so longer bonds may be left out.", "A shallow level's depth isn't the hybrid's own, since the model takes its mass and permittivity from the study in r²SCAN."], "caution": "The crystal's structure or ground state is in some doubt; see the notes after the results.", "values": {"host_band_gap_eV": 1.05, "stable_charges": [1, 0], "further_charges_may_be_stable": true, "transition_levels": [{"charges": "+1/0", "above_valence_band_eV": 1.05, "below_conduction_band_eV": 0.0, "kind": "shallow donor"}]}, "structure": {"cell": {"a": 11.528, "b": 4.121, "c": 4.577}, "sites": [["Sn", "4c", 0.1179, 0.25, 0.1162], ["Se", "4c", 0.3536, 0.25, 0.0145]], "relaxed_in": "r²SCAN+rVV10", "starting_structure": "a calculated one from the Materials Project"}, "ground_state": {"method": "r²SCAN+rVV10", "program": "our DFT code", "energy_above_hull_meV_per_atom": 0, "magnetic_order": "none"}, "notes_on_the_results": {"notes": ["VASP then relaxed the perfect cell and three of the defect's structures in HSE06, on the same lattice but without dispersion forces. The perfect cell's atoms moved by up to 0.02 Å, which gained 0.01 eV, and the defect's structures were given the same moves beforehand. The valence-band top is the perfect cell's highest level, moved by r²SCAN's step from its k-point to the true top. The gap of 1.05 eV is HSE06's by our DFT code on r²SCAN's structure, plus the 0.01 eV by which relaxing widened it at the cell's k-point. These values leave out spin–orbit coupling, which narrows the ground state's gap by 0.03 eV.", "With r²SCAN+rVV10, VASP also relaxed the states that are stable or nearly so in a larger supercell, of 96 atoms whose images lie 14.7 Å apart, and corrected them likewise. That changed their energies by −0.04 eV at +1, +0.15 eV at 0 and +0.25 eV at −1. HSE06 wasn't run in that cell, and its energies at those charges are given the same changes.", "As the Fermi level rises through the gap, the defect's charge goes from +1 to 0. (+1/0) is shallow: no deeper state of its electron was found, and a hydrogen-like model with a calculated band mass of 0.24 free-electron masses binds it by under 0.01 eV. No negative state was found to be stable in the gap (though the crossing (+1/−1) lies only 0.07 eV inside the conduction band).", "Counting from the valence-band top, the study from r²SCAN+rVV10's energies, in HSE06's gap of 1.04 eV on r²SCAN's structure, has (+1/0) shallow, under 0.01 eV from the conduction-band bottom by a hydrogen-like model.", "At a charge of +1, it has 3 Sn at 2.34 to 2.62 Å, where Se had 3 Sn at 2.76 Å, and lies 0.7 Å off the site.", "At a charge of −1 it can rearrange, but the best such structure that was found misses being stable by 0.15 eV where it comes nearest: it has 2 Sn at 2.19 to 2.29 Å, where Se had 3 Sn at 2.76 Å, and lies 0.7 Å off the site.", "The defect's own relaxation in HSE06 gained 0.01 eV at +1, 0.01 eV at 0 and 0.01 eV at −1.", "The remaining notes are on the crystal's structure and ground state.", "At its size, the gap in r²SCAN+rVV10 is typically 20 to 40% too narrow, by our tests, and can be under half the real one."]}, "run_times": {"this_property": ["Our DFT code, r²SCAN single point, 2 runs (8 atoms): 13 s (192 k-points) and 19 s (48 k-points) on 4 vCPUs.", "Our DFT code, r²SCAN single point with band energies, 4 runs (8 atoms): from 7 s (96 k-points, bands at 4 k-points) to 11 s (48 k-points, bands at 50 k-points) on 4 vCPUs, summing to 35 s.", "Our DFT code, HSE06 single point with band energies (8 atoms, 72 k-points, bands at 7 k-points): 93 s on 16 vCPUs (AMD EPYC).", "Our DFT code, r²SCAN DFPT Γ-point phonons, permittivity and Born charges with their ground state (8 atoms, 100 k-points, 440-point k-mesh for the density and further k-points of its own for the field's response): 1.7 min on 16 vCPUs (AMD EPYC).", "pydefect, finite-size charge corrections, 15 runs: 2 to 3 s each on 4 vCPUs, summing to 36 s.", "Its runs, timed or not, include those on the perfect crystal, and the semilocal search for the defect's structures."]}}